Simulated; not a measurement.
{"formula": "Rb2NaSrCl5", "space_group": "Cmc2_1", "property": "spin–orbit splittings at the band edges", "method": {"name": "r²SCAN with spin–orbit coupling", "program": "dft", "known_error": "In our tests on 11 semiconductors with no atom heavier than tellurium, r²SCAN's split-off energies were typically 5% under the measured ones (in Carrier and Wei, arXiv:cond-mat/0403409), while its gaps are usually too narrow, and its spin splittings have had only one test against measurement (Sakano et al., arXiv:1205.3005)."}, "notes": ["The bands, and so the gap, were made self-consistent with spin–orbit coupling, with no atom moved.", "Coordinates of k are in the reciprocal axes of the conventional cell.", "The remaining notes are on the crystal's structure and ground state.", "The gap of a halide in r²SCAN+rVV10 is typically 25 to 35% too narrow, by our tests."], "values": {"r²SCAN_gap_without_the_coupling_eV": 5.56, "r²SCAN_gap_with_the_coupling_eV": 5.55, "valence_top_at": "near k = (0.06, 0.11, 0)", "conduction_bottom_at": "Γ", "valence_spin_splitting_meV": 9, "valence_spin_splitting_coefficient_α_eV_Å": 0.07, "conduction_spin_splitting_meV": 0, "conduction_spin_splitting_coefficient_α_eV_Å": "under 0.05"}, "structure": {"cell": {"a": 4.428, "b": 18.71, "c": 13.029}, "sites": [["Rb", "4a", 0, 0.1083, 0], ["Rb", "4a", 0, 0.1253, 0.3985], ["Na", "4a", 0, 0.4881, 0.2203], ["Sr", "4a", 0, 0.2128, 0.6885], ["Cl", "4a", 0, 0.063, 0.6456], ["Cl", "4a", 0, 0.2817, 0.0432], ["Cl", "4a", 0, 0.3026, 0.3312], ["Cl", "4a", 0, 0.3662, 0.695], ["Cl", "4a", 0, 0.5012, 0.4201]], "relaxed_in": "r²SCAN+rVV10", "starting_structure": "a calculated one from the Alexandria database"}, "ground_state": {"method": "r²SCAN+rVV10", "program": "dft", "energy_above_hull_meV_per_atom": 41, "magnetic_order": "none"}, "notes_on_the_results": {"notes": ["Without the coupling, neither edge is a threefold level that lies clear of the other bands, so no split-off energy is given.", "Spins at the valence edge: the band's two branches lie 8.7 meV apart. The edge lies 0.087 Å⁻¹ from Γ, where time reversal makes them meet, and 1.3 meV higher than the band there. Near Γ they part by 2αk, with a linear coefficient α of 0.07 eV Å along [1 0 0] and next to nothing across it. The spins keep mostly to one axis, along [0 1 0]. Their component along it makes up 100% of their squared length, with each direction of k weighted by its splitting squared. Rashba's pattern makes up 44% of the spins' squared length, with the same weights.", "Spins at the conduction edge: the band's two branches lie within 1 meV of each other. Near Γ they have no splitting that is linear in k, or one with a coefficient under 0.05 eV Å."]}, "run_times": {"this_property": ["r²SCAN single point, 2 runs (18 atoms): 25 s (20 k-points) and 58 s (80 k-points) on 4 vCPUs (Intel Xeon).", "r²SCAN single point with band energies (18 atoms, 20 k-points, bands at 48 k-points): 28 s on 16 vCPUs (Intel Xeon).", "r²SCAN single point with band energies (18 atoms, 20 k-points, bands at 4 k-points): 27 s on 4 vCPUs (Intel Xeon).", "r²SCAN+SOC single point with band energies (18 atoms, 20 k-points, with a search for the band edges over many further k-points): 1.8 min on 16 vCPUs (AMD EPYC).", "Together these used 43 vCPU-minutes."]}}